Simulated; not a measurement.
{"formula": "UCoSi2", "space_group": "Cmcm", "property": "orbital make-up of the electronic states", "method": {"name": "r²SCAN, with Löwdin's projections of the states", "program": "our DFT code", "known_error": "In our tests on 61 crystals, our DFT code and VASP agreed within 0.05 eV on a centre and 1 point on a share nine times in ten, but another choice of orbitals often changes a share by 10 to 60% of itself, and typically moves a centre by 0.1 eV, or by 0.3 for an early metal's d and 0.7 for a metal's p."}, "notes": ["Our DFT code projects the states on free atoms' orbitals, made orthogonal by Löwdin's method, and our own script averages over energy, so counts and shares are approximate.", "A shell's centre is the mean energy of the middle 80% of its filled states, over all its element's atoms, and its marks are the means around their 10% and 90% points. Its count includes its share of the bonds, so a formally empty shell has one too.", "Energies are from the Fermi level, and states are counted down to −12 eV, or −17 for U 6d and Si 3p. A shell may have gaps between its marks, so its centre is a mean and needn't be a level. Weight in a distant band can pull a mark far out, and the centre too.", "In reality the 5f states of U are much changed by spin–orbit coupling and by correlation, which are left out, so their figures are only a rough guide.", "Densities of states are of both spins, and are converged to about 5%, except beside narrow peaks and in dips. Those at the Fermi level are averaged over about 0.1 eV, so beside a steep edge they take in its tail.", "The rest of the states lies in shells that aren't named, such as most elements' outer s, or in no orbital, as between the atoms. Most metals' empty p shells aren't projected on, so their neighbours' counts and shares take in part of that weight.", "The d shell of U is wide enough to take in part of the neighbours' states, so its weight in the filled states and at the Fermi level can be too high.", "The remaining notes are on the crystal's structure and ground state.", "A partly filled 5f shell has several states in r²SCAN, and a calculation can end in one that is up to 0.1 eV per atom above the lowest, with another gap and another ranking of the magnetic orders. In our tests, r²SCAN's volumes for metals with moments on uranium ran from 4% too small to 7% too large.", "DFT can miss strong correlation in the 5f bands of uranium, so the real states at the Fermi level may be quite different.", "r²SCAN can give a metal moments that are too large, or that the real one lacks, and can choose the wrong order."], "caution": "The crystal's structure or ground state is in some doubt; see the notes after the results.", "values": {"filled_shells": {"U 6d": {"electrons_per_atom": 3.0, "centre_eV": -3.24, "lower_mark_eV": -8.6, "upper_mark_eV": -0.6}, "U 5f": {"electrons_per_atom": 2.9, "centre_eV": -0.7, "lower_mark_eV": -2.5, "upper_mark_eV": -0.2}, "Co 3d": {"electrons_per_atom": 8.0, "centre_eV": -1.93, "lower_mark_eV": -3.9, "upper_mark_eV": -0.7}, "Si 3p": {"electrons_per_atom": 2.7, "centre_eV": -3.57, "lower_mark_eV": -7.3, "upper_mark_eV": -1.0}}, "states_at_the_fermi_level_per_eV_per_atom": 0.6, "mean_states_per_eV_per_atom_in_ranges_from_the_fermi_level": {"−1.5 to 0 eV": 1.21, "−0.3 to 0 eV": 1.02, "0 to 0.3 eV": 0.53, "0 to 1.5 eV": 1.06}, "shares_at_the_fermi_level_percent": {"U 5f": 52, "Co 3d": 21, "U 6d": 12, "Si 3p": 10, "the rest": 5}, "states_at_the_fermi_level_per_eV_per_atom_of_its_element": {"U 6d": 0.3, "U 5f": 1.25, "Co 3d": 0.5, "Si 3p": 0.12}}, "structure": {"cell": {"a": 3.995, "b": 16.349, "c": 3.931}, "sites": [["U", "4c", 0, 0.1066, 0.25], ["Co", "4c", 0, 0.3218, 0.25], ["Si", "4c", 0, 0.4581, 0.25], ["Si", "4c", 0, 0.7505, 0.25]], "relaxed_in": "r²SCAN", "starting_structure": "a calculated one from the Alexandria database"}, "ground_state": {"method": "r²SCAN", "program": "our DFT code", "energy_above_hull_meV_per_atom": 0, "magnetic_order": "antiferromagnetic"}, "notes_on_the_results": {"notes": ["Within 1.5 eV of the Fermi level the density of states, per eV and atom and averaged over about 0.1 eV, is highest (1.95) at the upper end of that range. Within 1.5 eV of the Fermi level it is lowest (0.49) at +0.30 eV.", "The remaining notes are on the crystal's structure and ground state.", "The ground state's moments on uranium are the spins alone, without the orbital moments that spin–orbit coupling brings. The real moments on uranium, and their order, may be quite different, and in many such metals they vanish."]}, "run_times": {"this_property": ["Our DFT code, r²SCAN single point with density of states (16 atoms, 225 k-points, 1,224-point k-mesh for the density of states, spin-polarised): 51 s on 16 vCPUs (AMD EPYC)."]}}